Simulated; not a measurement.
{"formula": "Ba5Ga5Sn", "space_group": "P-6m2", "property": "electric field gradients and quadrupole couplings", "method": {"name": "r²SCAN", "program": "dft", "known_error": "In our tests on 74 crystals, 83 quadrupole couplings of various elements lay typically 10% from the measured ones, and within 25% four times in five, though small ones can be far off."}, "notes": ["Spin–orbit coupling is left out, which can move the gradients at and beside Sn. In our tests it moved some heavy elements' by next to nothing, and Bi's in Bi₂Se₃ by over half."], "caution": "Some of these results are doubtful; see the notes after them.", "structure": {"cell": {"a": 6.064, "c": 10.842}, "sites": [["Ba", "1a", 0, 0, 0], ["Ba", "2h", "1/3", "2/3", 0.3316], ["Ba", "2i", "2/3", "1/3", 0.2055], ["Ga", "2g", 0, 0, 0.3355], ["Ga", "3k", 0.8132, 0.1868, 0.5], ["Sn", "1c", "1/3", "2/3", 0]], "relaxed_in": "r²SCAN", "starting_structure": "a calculated one from the Materials Project"}, "values": {"sites": null}, "ground_state": {"method": "r²SCAN", "program": "dft", "energy_above_hull_meV_per_atom": 10, "magnetic_order": "none"}, "notes_on_the_results": {"notes": ["The gradients are for atoms at rest. Vzz is the tensor's principal value of largest size, in 10²¹ V/m², and η its asymmetry. C_Q is the size of eQVzz/h, for ⁶⁹Ga, which has spin 3/2 and Q = +171 mb (Stone, IAEA, INDC(NDS)-0833, 2021). A site's number counts its element's sites in the structure's order. None is given as a value, since a gradient at Ga didn't settle.", "The gradient at Ga1 didn't settle, since its Vzz of about +1.52 changes by 0.54 on a coarser mesh of k-points.", "At Ga2, Vzz = −2.94 along c and η = 0.21, so ⁶⁹Ga has C_Q = 12.2 MHz and its NQR line at 6.13 MHz. A coarser mesh of k-points changes it by 19%.", "By Löwdin's projections, Ga2's p orbital along the axis of Vzz holds 0.76 electrons, and the two across it 0.68 each on average. These counts move charge from anions to cations, so they compare only between sites with like neighbours, and to about 0.03 electron. So small an imbalance says little about the gradient.", "Vzz at other sites: Ba1 −0.06, Ba2 +2.09, Ba3 −6.85, Sn +0.72. Vzz at Ba1 is unsure, since it changes much with the k-points.", "At another element's site that isn't called unsure, a coarser mesh of k-points may change the gradient by up to a quarter, or by 0.04 × 10²¹ V/m² where it is small."]}, "run_times": {"this_property": ["r²SCAN single point with electric field gradients (11 atoms, 726 k-points): 11 s on 16 vCPUs (AMD EPYC).", "r²SCAN single point with electric field gradients (11 atoms, 320 k-points): 39 s on 4 vCPUs (AMD EPYC).", "r²SCAN single point (11 atoms, 405 k-points): 62 s on 4 vCPUs (AMD EPYC).", "Together these used 9.7 vCPU-minutes."]}}